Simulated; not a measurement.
{"formula": "Fe2CoRh9", "space_group": "P4/mmm", "property": "plasma frequency and Fermi velocity", "method": {"name": "r²SCAN", "program": "The DFT code and BoltzTraP2 26.3.1", "known_error": "In our tests on 28 metals, its plasma frequencies missed the measured ones by 13% in the median and were mostly too high, most of all in the magnets Fe and FeSn, at 1.7 and 2.6 times the measured."}, "notes": ["BoltzTraP2 interpolated the bands from 7776 irreducible k-points. The sums over the Fermi surface are at 300 K, without spin–orbit coupling. The plasma frequency is Drude's, unscreened. All electrons are taken to have one mean free path λ, which isn't calculated. Correlations that make electrons heavier are left out.", "These are the figures of the magnetic order that is given, and can change much with that order.", "The remaining notes are on the crystal's structure and ground state.", "r²SCAN puts the magnetic metals Cr, Fe and Co too low in energy beside many of their compounds, so one that has been made can seem unstable, most of all where that element is among its competing phases.", "r²SCAN can give a metal moments that are too large, or that the real one lacks, and can choose the wrong order."], "caution": "The crystal's structure or ground state is in some doubt; see the notes after the results.", "structure": {"cell": {"a": 3.77, "c": 11.323}, "sites": [["Fe", "2g", 0, 0, 0.3335], ["Co", "1a", 0, 0, 0], ["Rh", "1c", 0.5, 0.5, 0], ["Rh", "2e", 0, 0.5, 0.5], ["Rh", "2h", 0.5, 0.5, 0.3333], ["Rh", "4i", 0, 0.5, 0.1648]], "relaxed_in": "r²SCAN", "starting_structure": "a calculated one from the Alexandria database"}, "values": {"plasma_frequency_eV": 4.29, "rms_fermi_velocity_1e5_m_per_s": 3.42, "resistivity_times_mean_free_path_1e-16_ohm_m2": 10.1, "lowest_plasma_frequency_eV": 3.18, "highest_plasma_frequency_eV": 4.75, "resistivity_times_mean_free_path_along_best_axis_1e-16_ohm_m2": 8.35, "resistivity_times_mean_free_path_along_worst_axis_1e-16_ohm_m2": 17.0}, "ground_state": {"method": "r²SCAN", "program": "dft", "energy_above_hull_meV_per_atom": 25, "magnetic_order": "antiferromagnetic", "kind_of_order_is_decided_in_this_method": false}, "notes_on_the_results": {"notes": ["The plasma frequency is 4.75 eV in the ab plane and 3.18 along c, with a root mean square of 4.29. On their own k-mesh, these sums have 0.81 states per eV and atom at the Fermi level.", "The resistivity times λ is 8.35 × 10⁻¹⁶ Ω m² in the ab plane and 17.0 along c, with a harmonic mean of 10.1.", "The remaining notes are on the crystal's structure and ground state.", "The magnetic order is undecided, since the lowest states are too close to rank with confidence."]}, "run_times": {"this_property": ["r²SCAN single point with band energies, 75 runs (24 atoms, 392 k-points, spin-polarised): from 68 s (bands at 42 k-points) to 6.0 min (bands at 203 k-points) on 16 vCPUs, summing to 2.8 h.", "BoltzTraP2, band interpolation and Boltzmann transport, 6 runs (24 atoms): from 8 s (56 bands, 42 irreducible k-points) to 2.0 min (58 bands, 2,844 irreducible k-points) on 4 vCPUs (AMD EPYC), summing to 3.4 min.", "BoltzTraP2, band interpolation and Boltzmann transport (24 atoms, 58 bands, 7,776 irreducible k-points): 10 min on 32 vCPUs (AMD EPYC).", "Together these used 50 vCPU-hours."]}}